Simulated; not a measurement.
{"formula": "Ba2RhAu3Sn4", "space_group": "P-4m2", "property": "optical response and colour of a metal", "method": {"name": "r²SCAN", "program": "dft", "known_error": "In our tests on 21 metals, its reflectance near 633 nm missed the measured one by 4 percentage points in the median, but by 19 to 28 in copper, TiN and AuAl₂, and in an earlier test by 38 in VN."}, "notes": ["The spectrum is that of independent particles, without local fields or spin–orbit coupling. The free electrons' damping isn't calculated, but taken as 0.1 eV. The transitions between bands are smeared by 0.1 eV, and their lifetimes, which would smooth peaks and dips, are left out.", "A reflectance is a flat surface's at normal incidence, and the colour is that of its mirror reflection in daylight. They and ε are means over polarisations. The film is free-standing and has that mean ε, and the sunlight is AM1.5G. The sphere is far smaller than the wavelength, and a value for a range is a mean over photon energy.", "r²SCAN puts the filled d bands of Au too high, so any transitions from them begin too low, in a true metal by some tenths of an eV.", "The lowest plasmon is taken as the first energy at which ε₁ rises through zero with an ε₂ under 2, or under 5 if that zero is sharp. The strongest peak of energy loss can lie far higher. Over 8 eV ε₁ often grazes zero, so the plasmon can be many eV wide, and another zero could have counted. Its energy hasn't been tested against measurement."], "structure": {"cell": {"a": 4.795, "c": 11.149}, "sites": [["Ba", "2g", 0, 0.5, 0.2435], ["Rh", "1a", 0, 0, 0], ["Au", "1b", 0.5, 0.5, 0], ["Au", "2g", 0, 0.5, 0.6366], ["Sn", "1c", 0.5, 0.5, 0.5], ["Sn", "1d", 0, 0, 0.5], ["Sn", "2g", 0, 0.5, 0.8864]], "relaxed_in": "r²SCAN", "starting_structure": "a calculated one from the Alexandria database"}, "values": {"unscreened_plasma_energy_of_free_electrons_eV": 4.4, "least_unscreened_plasma_energy_over_polarisations_eV": 2.7, "polarisation_of_plasmon_and_onset": "across c", "lowest_plasmon_eV": 11.27, "interband_onset_eV": null, "reflectance_percent": {"450 nm": 47, "550 nm": 52, "633 nm": 55, "650 nm": 56}, "permittivity_at_633_nm": {"ε1": -5.3, "ε2": 14}, "interband_ε2": {"0.5 eV": 42, "0.75 eV": 37, "1 eV": 32, "1.25 eV": 33, "1.5 eV": 18, "2 eV": 13, "3 eV": 9.4, "5 eV": 7.0}, "plasmonic_quality_−ε1/ε2_at_633_nm": 0.39, "colour_CIELAB": {"L*": 77, "a*": 1, "b*": 5, "C*": 6}, "sunlight_absorbed_by_an_opaque_piece_percent": 40, "daylight_through_a_10_nm_film_percent": 37, "width_of_hyperbolic_range_eV": 0.0, "absorption_of_a_small_sphere_in_water_um2_per_um3": {"400 to 700 nm": 23, "700 to 1350 nm": 6.0}, "mean_interband_ε2_from_800_to_2500_nm": 31}, "ground_state": {"method": "r²SCAN", "program": "dft", "energy_above_hull_meV_per_atom": 39, "magnetic_order": "none"}, "notes_on_the_results": {"notes": ["The free electrons' plasma energy is 4.40 eV (5.0 across c and 2.7 along c). The plasmon is given for light polarised across c, where the crystal conducts best. That polarisation's ε₁ first rises through zero at 4.78 eV, but with an ε₂ of 5.9 that is too damped to count as a plasmon. The lowest zero that is sharp, or has little loss, is the plasmon at 11.27 eV.", "For light polarised across c, the ε₂ of the transitions between bands is already over 1 at 0.3 eV, the lowest energy that is looked at, so no onset is given. A clear window, in which it stays under 1 just above the plasmon, is looked for only where the plasmon lies under 5 eV.", "At 633 nm, by axis, ε is −7.7 + 16i across c and −0.45 + 9.4i along c. Depending on the polarisation, it reflects 61% across c and 42% along c, a contrast of 19 points.", "The absorption of a small sphere of it in water has no strong, clear peak between 0.5 and 5 eV, but rises to 63 μm² per μm³ by 5 eV. The sphere's plasmon needs ε₁ near −3.5 and a small ε₂.", "From 3.20 eV to 4.37 eV, ε₁ is negative for one polarisation and positive for another, and that is the widest of several such stretches. But to count as hyperbolic it has to be larger in size than ε₂ in both, and no such range is 0.05 eV wide. Within that stretch it comes nearest at 3.66 eV, where ε is −1.4 + 6.8i across c and 1.6 + 8.1i along c."]}, "run_times": {"this_property": ["r²SCAN single point with independent-particle optics (10 atoms, 256 k-points, 128-point k-mesh for the optics, 164 bands, k·p interpolation between the k-points): 2.3 min on 4 vCPUs (AMD EPYC)."]}}